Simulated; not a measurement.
{"formula": "Sn2SiS4", "space_group": "Cm", "property": "orbital make-up of the electronic states", "method": {"name": "r²SCAN+rVV10, with Löwdin's projections of the states", "program": "our DFT code", "known_error": "In our tests on 61 crystals, our DFT code and VASP agreed within 0.05 eV on a centre and 1 point on a share nine times in ten, but another choice of orbitals often changes a share by 10 to 60% of itself, and typically moves a centre by 0.1 eV, or by 0.3 for an early metal's d and 0.7 for a metal's p."}, "notes": ["Our DFT code projects the states on free atoms' orbitals, made orthogonal by Löwdin's method, and our own script averages over energy, so counts and shares are approximate.", "A shell's centre is the mean energy of the middle 80% of its filled states, over all its element's atoms, and its marks are the means around their 10% and 90% points. Its count includes its share of the bonds, so a formally empty shell has one too.", "Energies are from the valence-band top, and states are counted down to −17 eV. A shell may have gaps between its marks, so its centre is a mean and needn't be a level. Weight in a distant band can pull a mark far out, and the centre too.", "The shares of the highest filled and the lowest empty state are means over any states that are degenerate with them. Those within 0.3 eV can differ, since a flatter band nearby can outweigh that state.", "The rest of the states lies in shells that aren't named, such as most elements' outer s, or in no orbital, as between the atoms.", "These states are calculated without spin–orbit coupling, which would split Sn 5p."], "caution": "The crystal's structure or ground state is in some doubt; see the notes after the results.", "values": {"filled_shells": {"Sn 5s": {"electrons_per_atom": 1.9, "centre_eV": -5.67, "lower_mark_eV": -8.7, "upper_mark_eV": -0.8}, "Sn 5p": {"electrons_per_atom": 1.6, "centre_eV": null, "lower_mark_eV": null, "upper_mark_eV": -1.5}, "Si 3p": {"electrons_per_atom": 2.2, "centre_eV": null, "lower_mark_eV": null, "upper_mark_eV": -3.3}, "S 3p": {"electrons_per_atom": 4.6, "centre_eV": -3.12, "lower_mark_eV": -6.5, "upper_mark_eV": -1.1}}, "shares_within_0.3_eV_of_the_valence_band_top_percent": {"S 3p": 60, "Sn 5s": 32, "Sn 5p": 5, "Si 3p": 1, "the rest": 2}, "shares_within_0.3_eV_of_the_conduction_band_bottom_percent": {"Sn 5p": 52, "S 3p": 23, "Si 3p": 6, "Sn 5s": 6, "the rest": 13}, "shares_of_the_highest_filled_state_percent": {"S 3p": 60, "Sn 5s": 33, "Sn 5p": 4, "the rest": 2}, "shares_of_the_lowest_empty_state_percent": {"Sn 5p": 58, "S 3p": 18, "Si 3p": 7, "Sn 5s": 4, "the rest": 13}}, "structure": {"cell": {"a": 8.311, "b": 7.556, "c": 5.852, "beta": 111.64}, "sites": [["Sn", "4b", 0, 0.2307, 0], ["Si", "2a", 0.4016, 0, 0.5425], ["S", "2a", 0.2609, 0, 0.7834], ["S", "2a", 0.6582, 0, 0.8257], ["S", "4b", 0.3585, 0.2442, 0.3571]], "relaxed_in": "r²SCAN+rVV10", "starting_structure": "a calculated one from the Alexandria database"}, "ground_state": {"method": "r²SCAN+rVV10", "program": "our DFT code", "energy_above_hull_meV_per_atom": 106, "magnetic_order": "none"}, "notes_on_the_results": {"notes": ["Part of Sn 5p lies far down, among the s bands, which pull its lower mark down to −12.6 eV, and can pull its centre too, which comes out at −4.32 eV, so neither is given as a value.", "Part of Si 3p lies far down, among the s bands, which pull its lower mark down to −13.4 eV, and can pull its centre too, which comes out at −7.72 eV, so neither is given as a value.", "The remaining notes are on the crystal's structure and ground state.", "Another structure of this formula, one built by analogy with a form of Pb₂SiSe₄, in space group P2_1/c, lies 102 meV per atom below the crystal.", "At its size, the gap in r²SCAN+rVV10 is typically 20 to 40% too narrow, by our tests, and can be under half the real one."]}, "run_times": {"this_property": ["Our DFT code, r²SCAN+rVV10 single point with density of states (7 atoms, 5×5×5 k-mesh, 10×10×10 k-mesh for the density of states): 13 s on 16 vCPUs (AMD EPYC)."]}}